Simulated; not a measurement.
{"formula": "AgNb6Se8", "space_group": "P-3", "property": "relaxed structure and formation energy", "method": {"name": "r²SCAN", "program": "dft", "known_error": "On compounds other than oxides and halides in our tests, it missed measured formation enthalpies by 0.06 eV per atom and volumes by 1.6% on average. Its competing phases and elements may have used any of our builds. Put on one zero, their energies agreed within 0.13 meV per atom in nine of ten, but about one magnetic run in fifty ended in another state."}, "notes": ["A learned potential took the relaxation's first steps, and DFT finished it. No distortion of lower symmetry was looked for, except any that an order of spins or orbitals brings, so the crystal may be unstable against one.", "The hull is built from a list of measured and predicted phases of these elements, in the same method. Most of those were relaxed by a learned potential and then loosely by DFT, which in a few left the potential's cell as it was.", "In our tests the cohesive energies of 22 transition metals missed by 0.4 eV per atom on average, and a compound carries its elements' errors in proportion.", "The states at the Fermi level are averaged over about 0.1 eV.", "A label such as Se1 counts that element's sites, in the structure's order.", "The formation energy is relative to fcc Ag, bcc Nb and trigonal Se.", "Our list of phases has no other structure of this formula, so none was compared.", "The relaxed crystal is itself among the listed phases, one from the Materials Project."], "structure": {"cell": {"a": 10.031, "c": 3.486}, "sites": [["Ag", "1a", 0, 0, 0], ["Nb", "6g", 0.1063, 0.4876, 0.2502], ["Se", "2d", "1/3", "2/3", 0.7498], ["Se", "6g", 0.0568, 0.7222, 0.2494]], "relaxed_in": "r²SCAN", "before_relaxation": {"source": "a calculated one from the Alexandria database", "space_group": "P-3", "cell": {"a": 10.089, "c": 3.479}, "sites": [["Ag", "1a", 0, 0, 0], ["Nb", "6g", 0.1081, 0.4878, 0.2504], ["Se", "2d", "1/3", "2/3", 0.7498], ["Se", "6g", 0.0579, 0.7228, 0.2493]]}}, "values": {"formation_energy_eV_per_atom": -0.878, "energy_above_hull_meV_per_atom": 81, "cohesive_energy_eV_per_atom": 4.99, "band_gap_eV": 0.0, "states_at_fermi_level_per_eV_per_atom": 0.3, "unenhanced_sommerfeld_coefficient_mJ_per_K2_per_mol_of_atoms": 0.7, "density_g_per_cm3": 7.09, "volume_Å3_per_atom": 20.25, "magnetic_order": "none", "dimensions_of_bonding": 3, "is_polar": false, "nearest_neighbours_Å": {"Nb–Se": 2.59, "Ag–Se": 3.23}, "neighbours": {"Ag": "6 Se at 3.23 Å and 2 Ag at 3.49 Å", "Nb": "6 Se at 2.59 to 2.82 Å and 4 Nb (2 at 2.86 and 2 at 3.49 Å) [NbSe₆ octahedron, angles 80 to 114°]", "Se1": "6 Nb at 2.71 Å", "Se2": "4 Nb (2 at 2.59, 1 at 2.64 and 1 at 2.82 Å) and 1 Ag at 3.23 Å"}, "lowest_mixture_of_other_formulas": [{"formula": "Nb3Se4", "space_group": "P6_3/m", "share_of_atoms": 0.933, "formation_energy_eV_per_atom": -1.028, "structure_is_from": "the Materials Project"}, {"formula": "Ag", "share_of_atoms": 0.067}], "energy_above_that_mixture_meV_per_atom": 81}, "notes_on_the_results": {"notes": ["Through its 6 Se, Ag shares edges with 6 Nb, and corners with 12 Nb. Through its 6 Se, Nb shares faces with 2 Nb, edges with 1 Ag and 4 Nb, and corners with 2 Ag and 8 Nb (Nb–Se–Nb 124 to 135°).", "No lower state came from starting with parallel spins."]}, "run_times": {"relaxation_and_ground_state": ["The learned potential PET-MAD, first guess at the structure, which DFT may not use (15 atoms): 14 s on 4 vCPUs (AMD EPYC).", "r²SCAN single point, 2 runs (15 atoms): 23 s (96 k-points, light settings) and 35 s (36 k-points, spin-polarised) on 4 vCPUs (Intel Xeon).", "r²SCAN single point, 2 runs (15 atoms, 96 k-points, spin-polarised, light settings): 12 to 13 s each on 16 vCPUs (Intel Xeon).", "r²SCAN relaxation, 2 runs (15 atoms): 24 s (144 k-points, 9 steps) and 31 s (350 k-points, 4 steps) on 16 vCPUs (Intel Xeon).", "r²SCAN single point with band energies (15 atoms, 176 k-points, bands at 146 k-points): 23 s on 16 vCPUs (Intel Xeon).", "Together these used 32 vCPU-minutes."]}}